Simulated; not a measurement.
{"fragment": "BOC(CH3)(CHC(CH3)(O))", "formula": "BC5H7O2", "face": "Co(0001)", "about": "Part of a network of reactions for the thermal atomic layer deposition of Co on itself. The slab was cut from the crystal at rev-vdW-DF2's lattice (a = 2.478, c = 4.003 Å), and is 6.0 Å thick, with its lowest 50% of atoms held. It's a magnet in rev-vdW-DF2, with up to 1.7 μB on an atom, and the learned potentials that proposed its structures take no spin. In rev-vdW-DF2's tests of this slab with Cl, CO and an adatom, a finer k-mesh than the energies' moved an energy of adsorption by up to 0.02 eV (1.2%), a wider cell (where the site was the same) by 0.01 eV (0.7%), and more held layers by 0.02 eV (0.9%), where the percentages are of those energies' mean size. r²SCAN+rVV10 makes the clean slab a stronger magnet than rev-vdW-DF2 does (1.80 μB an atom against 1.67), and can stand apart on it: counted from CH₄ and H₂, it puts a C atom 0.67 eV higher, against at most 0.13 on the pure metals without spin.", "method": "Plane-wave PAW DFT. rev-vdW-DF2 made the structures and vibrations, from starts that learned potentials proposed, and r²SCAN+rVV10, optB88-vdW and RPBE are single points on those structures. optB88-vdW is close kin to rev-vdW-DF2, so their agreement shows little, and RPBE has no dispersion, so it binds large fragments too weakly. A star marks what is adsorbed. Each fragment is alone in its cell on a clean face, where a film that grows is crowded and rough. Energies are electronic, with no zero-point energy unless they say so. The slab is Co64, with its lowest 32 atoms held, in a cell of 0.85 nm² by 22.5 Å, with a dipole correction. Its k-mesh is 2×2 shifted for structures and 3×3 shifted for energies, which are extrapolated from a Gaussian smearing of 0.2 eV. Each energy had a search for lower electronic states. rev-vdW-DF2's also tested for a magnet, and the other methods have spin only where it found one. Free molecules and solids were relaxed in rev-vdW-DF2 too, in cells and meshes of their own, and each method has one cutoff for them and the slab. Atoms count as bonded within 1.22 times the sum of their covalent radii plus 0.1 Å, and hollows of different stacking aren't told apart. Wavenumbers are with the slab held still, so by the reduced mass the stretch of a bond to one of its atoms is too low, by up to about half where that atom is much the lighter.", "search": "The learned potential PET-MAD relaxed 112 starts, which were made by docking it at random sites. It then tried 96 changes to the lowest. Another learned potential relaxed 144 more starts. DFT relaxed 5 of the proposed structures.", "known_errors": ["Against 9 binding energies of H, O and small molecules on Ru, Rh and Ir, derived from measurements, the mean absolute error was 0.33 eV (29% of the mean size) in rev-vdW-DF2, 0.49 (43%) in r²SCAN+rVV10, 0.33 (29%) in optB88-vdW and 0.29 (25%) in RPBE. In rev-vdW-DF2, all of them were too strong. RPBE's error is mostly that of NH₃ and two alkanes, which it binds too weakly or not at all. In rev-vdW-DF2, 7 differences between them of over 0.2 eV (0.61 on average) were 25% off, and 100% had the right sign. So rev-vdW-DF2 missed our pass mark (0.2 eV and 25%, with differences under 50% off and 85% right in sign). Trends between faces are barely tested. No measured case had a halogen, a precursor or a large ligand, or was on Mo or a compound.", "A random 75 early fragments were searched again, about three times as hard and from another seed. In rev-vdW-DF2 that found a state over 0.1 eV lower (3% of a mean formation energy) in 6 of them, by at most 0.8 eV. The larger ones among them had had about 50 to 65 starts on PET-MAD, where later ones have 112."], "first_starts_that_became_something_else_on_PET-MAD": {"cyclo[BC(CH3)(CHC(CH3)(O))O]*": 62, "cyclo[BOC(CH3)CHC(CH3)O]*": 3}, "formation_energy_eV": {"reaction": "BH3(g) + 2 H2O(g) + 5 CH4(g) → BOC(CH3)(CHC(CH3)(O))* + 10 H2(g)", "rev-vdW-DF2": 2.8, "r²SCAN+rVV10": 3.5, "optB88-vdW": 2.82, "RPBE": 5.8, "range": "3.00 eV, 80% of their mean size (0.70 eV without RPBE)", "signs": "agree"}, "in_rev-vdW-DF2": {"bonded": "B to 3 Co; C to 1 Co (×2); C to 2 Co; O to 2 Co", "bonds_to_the_slab_Å": {"B1–Co(s)": [1.96, 2.0, 2.06], "C3–Co(s)": [2.03], "C8–Co(s)": [2.22, 2.29], "C10–Co(s)": [2.02], "O15–Co(s)": [1.97, 2.08]}, "own_bonds_Å": {"B1–O2": 1.36, "O2–C3": 1.44, "C3–C4": 1.5, "C3–C8": 1.46, "C8–C10": 1.46, "C10–C11": 1.51, "C10–O15": 1.36}, "bader_charge_e": -0.71, "bader_charges_e": {"B1": 0.76, "O2": -1.29, "C3": 0.33, "C4": 0.04, "C8": -0.16, "C10": 0.47, "C11": 0.02, "O15": -1.04}, "work_function_eV": {"clean": 5.21, "with_it": 4.39}, "d_band_centre_of_the_bonded_atoms_when_clean_eV": -1.39, "moment_of_the_cell_μB": {"clean": 106.89, "with_it": 104.26}, "largest_move_of_a_slab_atom_Å": 0.23, "wavenumbers_cm-1": "77 101 121 161 178 195 224 236 256 263 311 326 346 400 418 425 465 533 611 730 816 872 925 978 992 995 1041 1137 1173 1214 1242 1343 1348 1359 1403 1405 1421 1425 2903 2907 2959 2977 3008 3017 3021", "poses_and_their_eV_above_it_on_the_structures_mesh": [["B to 3 Co; C to 1 Co (×2); C to 2 Co; O to 2 Co", 0.0], ["B to 3 Co; C to 1 Co (×2); C to 2 Co; O to 2 Co", 0.02], ["B to 3 Co; C to 1 Co (×2); O to 3 Co", 0.08], ["B to 3 Co; C to 1 Co; O to 3 Co", 0.08]], "structure_Å": "B1 0.00 0.00 1.38; O2 -0.01 0.74 2.53; C3 -0.06 2.15 2.21; C4 0.95 2.88 3.05; H5 1.97 2.52 2.83; H6 0.91 3.96 2.87; H7 0.74 2.68 4.12; C8 -1.38 2.74 2.03; H9 -1.46 3.76 2.42; C10 -2.66 2.04 1.97; C11 -3.75 2.47 2.92; H12 -3.79 3.56 3.01; H13 -3.57 2.03 3.91; H14 -4.73 2.11 2.56; O15 -2.67 0.72 1.64; Co(s) -0.07 -1.63 0.12; Co(s) -1.40 0.40 0.01; Co(s) 1.22 0.46 -0.08; Co(s) -0.08 2.58 0.22; Co(s) -2.57 2.70 0.07; Co(s) -3.84 0.45 0.07"}, "doubts": ["Some of these results are doubtful; see the notes after them."], "notes_on_the_results": {"doubts": ["In DFT 1 of its 5 starts didn't stay whole, and the lowest of those became cyclo[BC(CH3)(CHC(CH3)(O))O]*, so this minimum may be a high and short-lived one, whose energy is no guide to how strongly the face binds it."]}, "run_times": ["a search for a fragment's poses with the learned potential PET-MAD (79 atoms): 1,026 s on 16 vCPUs (AMD EPYC).", "relaxations with a learned potential, and not DFT (79 atoms): 28 s on one shared H100.", "rev-vdW-DF2 relaxation of a slab, 6 runs (64 to 79 atoms): 82 to 401 s each on 16 vCPUs (AMD EPYC, Intel Xeon).", "rev-vdW-DF2 single point on a slab, with a search for lower electronic states, 4 runs (64 to 79 atoms): 138 to 294 s each on 16 vCPUs (AMD EPYC, Intel Xeon).", "r²SCAN+rVV10 single point on a slab, with a search for lower electronic states, 2 runs (64 to 79 atoms): 241 to 435 s each on 16 vCPUs (AMD EPYC, Intel Xeon).", "optB88-vdW single point on a slab, with a search for lower electronic states, 2 runs (64 to 79 atoms): 277 to 291 s each on 16 vCPUs (Intel Xeon).", "RPBE single point on a slab, with a search for lower electronic states, 2 runs (64 to 79 atoms): 124 to 481 s each on 16 vCPUs (AMD EPYC, Intel Xeon).", "rev-vdW-DF2 force constants of an adsorbate by finite differences in the DFT code, 3 runs (79 atoms): 674 to 2,152 s each on 16 vCPUs (AMD EPYC, Intel Xeon)."]}